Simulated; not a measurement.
{"formula": "ZnWO4", "space_group": "C2/c", "property": "band gap under pressure", "method": {"name": "r²SCAN+rVV10, from cells of slightly less and more volume with the shape and atoms relaxed, at 0 K", "program": "dft", "known_error": "In our tests of r²SCAN on nine mostly stiff crystals without moments, the gap's dE/d ln V was on average 1.0 eV from the measured one and its dE/dP 7 meV per GPa, though a soft crystal's error per GPa can be many times that."}, "notes": ["Its molecules, chains or layers are only weakly bound to one another, so the modulus, and any slope per GPa, is rough.", "The slopes leave out spin–orbit coupling, which can change them.", "The remaining notes are on the crystal's structure and ground state.", "In a wide-gap oxide of Ti, V, Nb, Ta, Mo or W, the gap in r²SCAN+rVV10 is typically 0 to 15% below the measured edge of absorption, by our tests."], "caution": "The crystal's structure or ground state is in some doubt; see the notes after the results.", "structure": {"cell": {"a": 6.424, "b": 12.383, "c": 4.757, "beta": 131.7}, "sites": [["Zn", "4e", 0, 0.119, 0.25], ["W", "4e", 0, 0.5914, 0.25], ["O", "8f", 0.2251, 0.4551, 0.2557], ["O", "8f", 0.2282, 0.3222, 0.7672]], "relaxed_in": "r²SCAN+rVV10", "starting_structure": "a calculated one from the Alexandria database"}, "values": {"gap_slope_with_pressure_meV_per_GPa": -108, "gap_slope_with_log_volume_eV": 4.59, "least_direct_gap_slope_with_log_volume_eV": 4.43, "hydrostatic_bulk_modulus_GPa": 42.3}, "measured": ["Measured on ZnWO4 (wolframite, P2/c): bulk modulus 145 GPa (powder, high-pressure x-ray diffraction).", "Measured on ZnWO4 (P2/c): bulk modulus 153 GPa (ultrasonic velocities)."], "ground_state": {"method": "r²SCAN+rVV10", "program": "dft", "energy_above_hull_meV_per_atom": 67, "band_gap_eV": 3.52, "band_gap_with_spin_orbit_eV": 3.51, "magnetic_order": "none"}, "notes_on_the_results": {"notes": ["With 2% less and more volume (steps of 0.02 in ln V), and the shape and atoms relaxed, the pressure changes by +0.92 and −0.78 GPa, which is a bulk modulus of 42.3 GPa. Each 1% of volume changes a by 0.01%, b by 0.91% and c by 0.07%, and the angles too.", "The r²SCAN+rVV10 gap changes by −92 meV when squeezed and by +91 meV when stretched, so dE/d ln V is 4.59 eV and dE/dP is −108.4 meV per GPa.", "The least direct gap changes by −93 meV when squeezed and by +84 meV when stretched, so its dE/d ln V is 4.43 eV and its dE/dP is −104.6 meV per GPa.", "The remaining notes are on the crystal's structure and ground state.", "The crystal lies 67 meV per atom above another structure of this formula, a measured one (COD 1520641) in space group P2/c."]}, "run_times": {"this_property": ["r²SCAN+rVV10 relaxation in a fixed cell, 7 runs (12 atoms, 252 k-points): from 10 s (1 step) to 20 s (6 steps) on 16 vCPUs (AMD EPYC), summing to 1.9 min.", "r²SCAN+rVV10 single point with band energies, 3 runs (12 atoms, bands at 47 k-points): from 9 s to 11 s (both of those: 75 k-points) on 4 vCPUs (AMD EPYC), summing to 30 s.", "Together these used 32 vCPU-minutes."]}}